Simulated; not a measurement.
{"material": "ZnO with Li on 4.17% of the cation sites and B on 4.17% of the cation sites, stress-free", "wanted": "its permittivity, stiffness and piezoelectric constants", "series": ["ZnO with 2 Li on cation sites and 2 X on cation sites, in a cell of 48 formula units, stress-free: the element X changes", "ZnO with n Li on cation sites and n B on cation sites, in a cell of 48 formula units, stress-free: the number n changes"], "method": "Plane-wave PAW DFT in our DFT code, at 0 K, in a neutral periodic cell of 48 formula units, Zn44Li2B2O48, with a smooth cutoff centred at 570 eV (510 in HSE06). Structures were searched with the learned potential PET-MAD, and relaxed on the forces of r²SCAN+rVV10. The cations are in one fixed quasi-random arrangement. The cell's a and c are relaxed, and it keeps its hexagonal shape. Values in r²SCAN, PBEsol, LDA and HSE06 are each relaxed again in that functional, on its own lattice. Gaps are between the last filled and the first empty level on four k-points that include Γ, after a search for lower electronic states. Optical permittivities and Born charges are by perturbation theory, on k-points that our DFT code refines. The ions' harmonic response, the stiffness and the Berry phases are by finite differences on a shifted 2×2×2 k-mesh, and in HSE06 on those four points.", "definitions": "Permittivities are relative and at fixed strain, stiffnesses are at fixed field, and piezoelectric constants are the proper ones. All are those of one domain, with no part from moving walls, hopping defects or a change of phase. Axis 3 is c, from a cation to the anion that it bonds along c, and the tensors are averaged about it. d33f = e33/C33 and e31f = e31 − e33·C13/C33 are a clamped film's, kt² = e33²/(e33² + ε₀·ε33·C33), and the sound speed is the longitudinal one at open circuit. The effective polar frequency is that at which one vibration with all the Born charges' strength would give the ions' part of the permittivity. The shifts are means along axis 3, for a field or a strain along it, and linearity is tested only there. Coordinations are Hoppe's effective ones.", "known_errors": ["Mean errors of r²SCAN+rVV10 against measurements at room temperature, with marks that were set beforehand: undoped wurtzites' stiffness, 5% on 15 values (mark 10%); undoped wurtzites' piezoelectric constants, 17% on 6 values (mark 20%); undoped wurtzites' static permittivity, 8% on 5 values (mark 15%); d33 in wurtzite alloys other than AlScN, 57% on 4 values (mark 30%), which misses; their gain in d33, 37% on 6 changes with doping (mark 50%); wurtzites' optical permittivity, 12% on 11 values (mark 10%) and 37% on 5 changes with doping (mark 50%), which misses.", "For ZnO and its alloys alone, the sizes were off by these amounts: static permittivity +12 to +18% (2 values); constants e +9 to +43% (3 values); constants d +71 to +122% (2 values); stiffness −19 to +14% (5 values); optical permittivity +13 to +20% (7 values).", "Most alloys' measured values are films' or resonators', and laboratories differ by up to about half, so that error may not all be the method's. Strained films, GaN's piezoelectric constants and hosts other than AlN, GaN and ZnO weren't checked against measurements.", "Against denser k-meshes, in three alloys, the semilocal permittivities, stiffnesses and e33 moved by 0.2% at most, and the shears' e by under 2%.", "In 8 polar cells VASP, along our DFT code's patterns of shifts, differed on average by 12.6% in the ions' part of ε33, 1.2% in e33 and 0.3% in C33.", "In 12 nitride alloys, the standard deviation between two or three quasi-random arrangements was 0 to 8% in e33, 1 to 12% in d33f and 0 to 5% in ε33."], "phases": {"wurtzite": {"static_permittivity_33": {"r²SCAN+rVV10": 9.55, "r²SCAN": 9.72, "PBEsol": 10.7, "LDA": 9.98, "HSE06": 9.27}, "static_permittivity_11": {"r²SCAN+rVV10": 8.99, "r²SCAN": 9.13, "PBEsol": 10.11, "LDA": 9.44, "HSE06": 8.6}, "optical_permittivity_33": {"r²SCAN+rVV10": 4.28, "r²SCAN": 4.24, "PBEsol": 4.98, "LDA": 4.81, "HSE06": 3.71}, "optical_permittivity_11": {"r²SCAN+rVV10": 4.22, "r²SCAN": 4.17, "PBEsol": 4.92, "LDA": 4.75, "HSE06": 3.66}, "e33_C_per_m2": {"r²SCAN+rVV10": 1.28, "r²SCAN": 1.21, "PBEsol": 1.19, "LDA": 1.26, "HSE06": 1.11}, "e31_C_per_m2": {"r²SCAN+rVV10": -0.64, "r²SCAN": -0.61, "PBEsol": -0.61, "LDA": -0.65, "HSE06": -0.54}, "e15_C_per_m2": {"r²SCAN+rVV10": -0.51, "r²SCAN": -0.48, "PBEsol": -0.48, "LDA": -0.52, "HSE06": -0.42}, "d33_pm_per_V": {"r²SCAN+rVV10": 11.7, "r²SCAN": 10.7, "PBEsol": 10.9, "LDA": 10.8, "HSE06": 9.2}, "d31_pm_per_V": {"r²SCAN+rVV10": -5.8, "r²SCAN": -5.3, "PBEsol": -5.5, "LDA": -5.5, "HSE06": -4.5}, "d15_pm_per_V": {"r²SCAN+rVV10": -13.3, "r²SCAN": -12.0, "PBEsol": -12.7, "LDA": -13.0, "HSE06": -9.4}, "d33f_pm_per_V": {"r²SCAN+rVV10": 5.8, "r²SCAN": 5.54, "PBEsol": 5.57, "LDA": 5.37, "HSE06": 5.13}, "e31f_C_per_m2": {"r²SCAN+rVV10": -1.29, "r²SCAN": -1.19, "PBEsol": -1.18, "LDA": -1.28, "HSE06": -1.04}, "thickness_coupling_kt2_percent": {"r²SCAN+rVV10": 8.1, "r²SCAN": 7.2, "PBEsol": 6.5, "LDA": 7.1, "HSE06": 6.5}, "C33_GPa": {"r²SCAN+rVV10": 221, "r²SCAN": 218, "PBEsol": 214, "LDA": 235, "HSE06": 216}, "C11_GPa": {"r²SCAN+rVV10": 207, "r²SCAN": 205, "PBEsol": 198, "LDA": 216, "HSE06": 207}, "C12_GPa": {"r²SCAN+rVV10": 126, "r²SCAN": 121, "PBEsol": 117, "LDA": 130, "HSE06": 114}, "C13_GPa": {"r²SCAN+rVV10": 111, "r²SCAN": 106, "PBEsol": 103, "LDA": 116, "HSE06": 98}, "C44_GPa": {"r²SCAN+rVV10": 39, "r²SCAN": 40, "PBEsol": 38, "LDA": 40, "HSE06": 44}, "sound_speed_along_c_km_per_s": {"r²SCAN+rVV10": 6.53, "r²SCAN": 6.5, "PBEsol": 6.39, "LDA": 6.6, "HSE06": 6.47}, "gap_eV": {"r²SCAN+rVV10": 1.26, "r²SCAN": 1.31, "PBEsol": 0.8, "LDA": 0.88, "HSE06": 2.57}, "lattice_constants_A": {"r²SCAN+rVV10": [3.188, 5.141], "r²SCAN": [3.198, 5.157], "PBEsol": [3.192, 5.158], "LDA": [3.151, 5.098], "HSE06": [3.211, 5.166]}, "what_explains_them_in_r²SCAN+rVV10": {"c_over_a": 1.613, "mean_u": 0.379, "least_and_most_buckling_of_a_column_A": [0.58, 0.86], "volume_per_cation_site_A3": 22.62, "density_g_per_cm3": 5.628, "by_element": {"Zn": {"coordination": 3.9, "bond_A": 1.963, "bader_charge_e": 1.29, "born_charge_11_33_e": [2.07, 2.12], "shift_against_O_pm_per_MV_per_cm": 0.33, "shift_against_O_pm_per_percent_of_strain": 1.37}, "Li": {"coordination": 3.9, "bond_A": 1.946, "bader_charge_e": 0.89, "born_charge_11_33_e": [1.03, 1.1], "shift_against_O_pm_per_MV_per_cm": 0.26, "shift_against_O_pm_per_percent_of_strain": 0.97}, "B": {"coordination": 4.0, "bond_A": 1.518, "bader_charge_e": 2.42, "born_charge_11_33_e": [2.66, 2.58], "shift_against_O_pm_per_MV_per_cm": 0.12, "shift_against_O_pm_per_percent_of_strain": 0.08}, "O": {"coordination": 3.5, "bond_A": 1.882, "bader_charge_e": -1.32, "born_charge_11_33_e": [-2.05, -2.1]}}, "effective_polar_frequency_11_33_per_cm": [406, 393], "ions'_part_of_the_permittivity_33": {"linear": 5.27, "between fields of ±1 MV/cm": 5.27}, "with_the_ions_clamped": {"e33_C_per_m2": -0.66, "C33_GPa": 323}, "ions'_part_of_e33_C_per_m2": {"linear": 1.94, "between strains of ±0.5%": 1.94}}}}, "changes": {"from": "ZnO, stress-free", "the wurtzite phase's static permittivity along c": {"r²SCAN+rVV10": 0.03, "r²SCAN": 0.07, "PBEsol": -0.16, "LDA": -0.13, "HSE06": 0.23, "methods_agree_on_the_sign": "no"}, "the wurtzite phase's e33, in C/m²": {"r²SCAN+rVV10": -0.05, "r²SCAN": -0.05, "PBEsol": -0.06, "LDA": -0.06, "HSE06": -0.05, "methods_agree_on_the_sign": "yes"}, "the wurtzite phase's d33 with its plane clamped, in pm/V": {"r²SCAN+rVV10": -0.15, "r²SCAN": -0.17, "PBEsol": -0.18, "LDA": -0.14, "HSE06": -0.17, "methods_agree_on_the_sign": "yes"}, "the wurtzite phase's thickness coupling kt², in %": {"r²SCAN+rVV10": -0.5, "r²SCAN": -0.6, "PBEsol": -0.4, "LDA": -0.4, "HSE06": -0.6, "methods_agree_on_the_sign": "yes"}, "the wurtzite phase's C33, in GPa": {"r²SCAN+rVV10": -2, "r²SCAN": -3, "PBEsol": -3, "LDA": -4, "HSE06": -3, "methods_agree_on_the_sign": "yes"}}, "r²SCAN+rVV10_structure_of_the_wurtzite_phase": {"cell_A": [[9.563, 0.0, 0.0], [0.0, 11.043, 0.0], [0.0, 0.0, 10.281]], "fractional_positions": {"Zn": "0.0007 0.9986 0.0005; 0.1692 0.2522 0.9994; 0.9981 0.1662 0.2487; 0.1731 0.4174 0.2569; 0.0052 0.9999 0.4993; 0.1761 0.2500 0.4985; 0.0018 0.1669 0.7506; 0.1758 0.4189 0.7379; 0.0050 0.4976 0.9989; 0.1708 0.7494 0.9998; 0.9959 0.6668 0.2486; 0.1703 0.9183 0.2565; 0.0052 0.5004 0.5027; 0.1682 0.7461 0.5019; 0.9964 0.6673 0.7540; 0.1703 0.9166 0.7454; 0.3347 0.9994 0.9954; 0.5011 0.2571 0.9961; 0.3391 0.1647 0.2493; 0.4969 0.4266 0.2567; 0.4902 0.2563 0.5058; 0.3381 0.1653 0.7471; 0.3375 0.4978 0.9934; 0.5027 0.7450 0.0066; 0.3382 0.6620 0.2566; 0.5030 0.9120 0.2544; 0.4976 0.7432 0.4929; 0.3368 0.6594 0.7413; 0.4967 0.9137 0.7464; 0.6646 0.9998 0.9973; 0.8328 0.2508 0.9998; 0.6647 0.1684 0.2513; 0.8308 0.4244 0.2505; 0.6563 0.0023 0.5016; 0.8325 0.2510 0.5023; 0.6618 0.1706 0.7486; 0.8270 0.4191 0.7508; 0.6637 0.5026 0.0046; 0.8282 0.7477 0.0088; 0.8261 0.9124 0.2530; 0.6574 0.5027 0.4972; 0.8284 0.7500 0.4935; 0.6662 0.6628 0.7495; 0.8321 0.9154 0.7503", "Li": "0.3341 0.9988 0.5010; 0.5024 0.4195 0.7421", "B": "0.3317 0.5018 0.5022; 0.6646 0.6647 0.2542", "O": "0.9958 0.9942 0.1928; 0.1678 0.2516 0.1919; 0.0028 0.1718 0.4397; 0.2010 0.4360 0.4513; 0.9990 0.9993 0.6906; 0.1678 0.2503 0.6878; 0.0010 0.1669 0.9428; 0.1699 0.4179 0.9295; 0.0042 0.4990 0.1918; 0.1715 0.7469 0.1938; 0.9979 0.6659 0.4374; 0.1691 0.9107 0.4431; 0.0003 0.4998 0.6916; 0.1664 0.7453 0.6920; 0.9976 0.6683 0.9474; 0.1663 0.9151 0.9390; 0.3385 0.9954 0.1868; 0.5033 0.2624 0.1913; 0.3361 0.1659 0.4359; 0.4628 0.4384 0.4496; 0.3345 0.9997 0.6896; 0.4992 0.2566 0.6915; 0.3356 0.1676 0.9413; 0.5048 0.4214 0.9342; 0.3328 0.5020 0.1831; 0.5327 0.7286 0.2055; 0.3319 0.6324 0.4501; 0.4973 0.9085 0.4401; 0.3317 0.5021 0.6451; 0.5020 0.7460 0.6815; 0.3368 0.6663 0.9340; 0.5007 0.9093 0.9413; 0.6649 0.0007 0.1891; 0.8310 0.2566 0.1917; 0.6610 0.1731 0.4417; 0.8317 0.4211 0.4404; 0.6657 0.0004 0.6924; 0.8344 0.2511 0.6923; 0.6665 0.1666 0.9410; 0.8318 0.4202 0.9447; 0.6643 0.5347 0.2061; 0.7951 0.7305 0.2054; 0.6648 0.6647 0.4007; 0.8298 0.9196 0.4415; 0.6657 0.5014 0.6816; 0.8312 0.7487 0.6834; 0.6674 0.6666 0.9384; 0.8331 0.9123 0.9437"}}, "run_times": ["one phase's search with PET-MAD, and its r²SCAN+rVV10 relaxations in our DFT code, 2 runs (96 atoms): 127 to 153 s each on 8 vCPUs (Intel Xeon).", "r²SCAN+rVV10 relaxations and responses to fields and strains, for 1 phase, in our DFT code (96 atoms): 8,416 s on 16 vCPUs (Intel Xeon).", "the phases relaxed again in r²SCAN, in our DFT code, with steps from PET-MAD (96 atoms): 48 s on 8 vCPUs (Intel Xeon).", "r²SCAN relaxations and responses to fields and strains, for 1 phase, in our DFT code (96 atoms): 4,778 s on 16 vCPUs (Intel Xeon).", "the phases relaxed again in PBEsol, in our DFT code, with steps from PET-MAD (96 atoms): 42 s on 8 vCPUs (Intel Xeon).", "PBEsol relaxations and responses to fields and strains, for 1 phase, in our DFT code (96 atoms): 3,761 s on 16 vCPUs (Intel Xeon).", "the phases relaxed again in LDA, in our DFT code, with steps from PET-MAD (96 atoms): 68 s on 8 vCPUs (Intel Xeon).", "LDA relaxations and responses to fields and strains, for 1 phase, in our DFT code (96 atoms): 2,722 s on 16 vCPUs (AMD EPYC).", "HSE06 relaxations and responses to fields and strains, for 1 phase, in our DFT code (96 atoms): 10,871 s on 16 vCPUs (Intel Xeon)."]}